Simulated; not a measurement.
{"formula": "Mn4Co8GeSi3", "space_group": "R-3m", "property": "magnetic ground state among collinear orders", "method": {"name": "r²SCAN", "program": "dft", "known_error": "On metals of V to Ni other than oxides and halides in our tests, it told rightly whether a magnet has a net moment or is an antiferromagnet in 82 of 96, made strong magnets' net moments 14% too large on average, and gave moments to 13 of 22 that have no magnetic order. Its competing phases and elements may have used any of our builds. Put on one zero, their energies agreed within 0.13 meV per atom in nine of ten, but about one magnetic run in fifty ended in another state."}, "notes": ["The moments are spins alone, and a site's is that within a sphere whose radius is about 0.4 of its atom's shortest bond.", "A label such as Mn1 counts that element's sites, in the structure's order.", "The polarisation is averaged over about 0.1 eV.", "r²SCAN puts the magnetic metals Cr, Fe and Co too low in energy beside many of their compounds, so one that has been made can seem unstable, most of all where that element is among its competing phases.", "r²SCAN can give a metal moments that are too large, or that the real one lacks, and can choose the wrong order."], "caution": "Some of these results are doubtful; see the notes after them.", "structure": {"cell": {"a": 3.966, "c": 38.876}, "sites": [["Mn", "6c", 0, 0, 0.1254], ["Mn", "6c", 0, 0, 0.3757], ["Co", "6c", 0, 0, 0.0638], ["Co", "6c", 0, 0, 0.1874], ["Co", "6c", 0, 0, 0.3116], ["Co", "6c", 0, 0, 0.438], ["Ge", "3a", 0, 0, 0], ["Si", "3b", 0, 0, 0.5], ["Si", "6c", 0, 0, 0.2495]], "relaxed_in": "r²SCAN", "starting_structure": "a guess, made by putting other elements into another crystal's structure, and relaxing or resizing it with learned potentials"}, "values": {"magnetic_order": "ferromagnetic", "kind_of_order_is_decided_in_this_method": true, "net_moment_μB_per_formula_unit": 20.0, "magnetisation_T": 1.32, "site_moments_μB": {"Mn1": 3.06, "Mn2": 3.13, "Co1": 1.07, "Co2": 1.07, "Co3": 1.06, "Co4": 1.08, "Ge": -0.04, "Si1": -0.07, "Si2": -0.07}, "spin_polarisation_at_fermi_level_percent": 100, "whole_band_gap_of_the_insulating_spin_eV": 1.54, "list_of_orders": [{"order": "parallel spins", "energy_meV_per_magnetic_atom": 0}, {"order": "spins opposed in none of the Co1–Mn1 pairs at 2.40 Å, none of the Co2–Mn1 pairs at 2.42 Å, none of the Co3–Mn2 pairs at 2.43 Å and all at 2.49 Å", "energy_meV_per_magnetic_atom": 45}, {"order": "spins opposed in none of the Co1–Mn1 pairs at 2.40 Å, 1/4 of the Co2–Mn1 pairs at 2.42 Å, none of the Co3–Mn2 pairs at 2.43 Å and none at 2.49 Å", "energy_meV_per_magnetic_atom": 45}, {"order": "spins opposed in all of the Co1–Mn1 pairs at 2.40 Å, none of the Co2–Mn1 pairs at 2.42 Å, none of the Co3–Mn2 pairs at 2.43 Å and none at 2.49 Å", "energy_meV_per_magnetic_atom": 95}]}, "ground_state": {"method": "r²SCAN", "program": "dft", "energy_above_hull_meV_per_atom": 1}, "notes_on_the_results": {"notes": ["By their coarse meshes of k-points, the list's energies can be several meV off.", "This is the lowest state found from 48 collinear starts. The list's distances and energies, per Mn or Co atom, are from rougher runs with fewer k-points, on the structure relaxed from parallel spins. With the two compared states relaxed and with the full k-points, the best other state of short period (spins opposed in all of the Co1–Mn1 pairs at 2.40 Å, none of Co2–Mn1 at 2.42 Å, none of Co3–Mn2 at 2.43 Å and none at 2.49 Å) lies 84 meV per Mn or Co atom higher. An order that turns over less often, as with two layers up and two down, or unevenly, as with one spin in four, lies closer to parallel spins, at +40 meV per Mn or Co atom with the full k-points, but isn't counted as the best other state. At least one more order whose period is longer than the shortest in its direction lies closer too, and isn't counted either. The list leaves out further states, from +97 up.", "It is a half-metal, with its gap in the minority spin."]}}